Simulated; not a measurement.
{"formula": "K3LaO3", "space_group": "Imma", "property": "relaxed structure and formation energy", "method": {"name": "r²SCAN", "program": "dft", "known_error": "On oxides and halides in our tests, it missed measured formation enthalpies by 0.07 eV per atom and volumes by 1% on average. Its competing phases and elements may have used any of our builds. Put on one zero, their energies agreed within 0.13 meV per atom in nine of ten, but about one magnetic run in fifty ended in another state."}, "notes": ["A learned potential took the relaxation's first steps, and DFT finished it. No distortion of lower symmetry was looked for, except any that an order of spins or orbitals brings, so the crystal may be unstable against one.", "The hull is built from a list of measured and predicted phases of these elements, in the same method. Most of those were relaxed by a learned potential and then loosely by DFT, which in a few left the potential's cell as it was.", "A label such as K1 counts that element's sites, in the structure's order.", "The formation energy is relative to bcc K, double hcp La and O₂ molecules.", "The gap in r²SCAN is typically 20 to 30% too narrow, by our tests."], "structure": {"cell": {"a": 7.274, "b": 7.638, "c": 11.142}, "sites": [["K", "4e", 0, 0.25, 0.2219], ["K", "8f", 0.2411, 0, 0], ["La", "4e", 0, 0.25, 0.7816], ["O", "4e", 0, 0.25, 0.9822], ["O", "8g", 0.25, 0.5421, 0.25]], "relaxed_in": "r²SCAN", "before_relaxation": {"source": "a calculated one from the Alexandria database", "space_group": "Imma", "cell": {"a": 7.313, "b": 7.728, "c": 11.303}, "sites": [["K", "4e", 0, 0.25, 0.2208], ["K", "8f", 0.2409, 0, 0], ["La", "4e", 0, 0.25, 0.7822], ["O", "4e", 0, 0.25, 0.9811], ["O", "8g", 0.25, 0.5449, 0.25]]}}, "values": {"formation_energy_eV_per_atom": -2.089, "energy_above_hull_meV_per_atom": 48, "cohesive_energy_eV_per_atom": 4.23, "band_gap_eV": 1.57, "gap_is_direct": false, "least_direct_gap_eV": 1.6, "density_g_per_cm3": 3.26, "volume_Å3_per_atom": 22.11, "magnetic_order": "none", "dimensions_of_bonding": 3, "is_polar": false, "nearest_neighbours_Å": {"La–O": 2.23, "K–O": 2.6}, "neighbours": {"K1": "5 O (1 at 2.67 and 4 at 2.90 Å) [KO₅ square pyramid]", "K2": "4 O (2 at 2.60 and 2 at 2.80 Å) [KO₄, with angles of 82, 95, 100 and 177°]", "La": "5 O (1 at 2.23 and 4 at 2.44 Å) [LaO₅ square pyramid]", "O1": "1 La at 2.23 Å and 5 K (4 at 2.60 and 1 at 2.67 Å)", "O2": "2 La at 2.44 Å (99° apart) and 4 K (2 at 2.80 and 2 at 2.90 Å)"}, "shortest_distances_of_other_pairs_Å": {"K–K": 3.51, "K–La": 3.56, "La–La": 3.7}, "lowest_mixture_of_other_formulas": [{"formula": "KLaO2", "space_group": "R-3m", "share_of_atoms": 0.571, "formation_energy_eV_per_atom": -2.865, "structure_is_from": "the Materials Project"}, {"formula": "K2O", "space_group": "Fm-3m", "share_of_atoms": 0.429, "formation_energy_eV_per_atom": -1.167, "structure_is_from": "the Materials Project"}], "energy_above_that_mixture_meV_per_atom": 48}, "notes_on_the_results": {"notes": ["Through its 5 O, La shares edges with 2 La. That count leaves out K.", "Another structure of this formula, one built by analogy in space group P2_1/c, lies 33 meV per atom above the crystal.", "The relaxed crystal is itself among the listed phases, one from Alexandria.", "No moments survive from a start with parallel spins.", "The band gap is indirect, from the zone-boundary point k = (0, 0, 1) to Γ. The least direct gap lies at Γ. Here k is in the reciprocal axes of the conventional cell."]}, "run_times": {"relaxation_and_ground_state": ["The learned potential PET-MAD, first guess at the structure, which DFT may not use (14 atoms): 12 s on 4 vCPUs (Intel Xeon).", "r²SCAN single point, 2 runs (14 atoms): 14 s (32 k-points, spin-polarised) and 16 s (5×5×5 k-mesh) on 4 vCPUs (Intel Xeon 6975P-C).", "r²SCAN relaxation (14 atoms, 32 k-points, 4 steps): 10 s on 4 vCPUs (AMD EPYC).", "r²SCAN single point with band energies (14 atoms, 32 k-points, bands at 58 k-points): 9 s on 16 vCPUs (Intel Xeon).", "r²SCAN single point with band energies (14 atoms, 32 k-points, bands at 8 k-points): 9 s on 4 vCPUs (Intel Xeon).", "Together these used 6.5 vCPU-minutes."]}}